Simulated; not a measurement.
{"material": "amorphous Zn₀.₈Ta₀.₂O₁.₃ on monolayer WS₂", "family": "amorphous insulators on monolayer channels", "design": {"channel": "WS2", "host": "Zn", "guest": "Ta", "share": 0.2, "nitrogen": 0}, "what": "one periodic stack of amorphous Zn₀.₈Ta₀.₂O₁.₃ and monolayer WS₂, with two interfaces", "formula": "Ta12W12Zn48H8O82S24", "method": "A stack is periodic, with one perfect trigonal prismatic sheet of 12 formula units between the two faces of a film of the insulator. The film was melted and quenched alone by the learned potential PET-MAD, with every mass set to 25 u, and four hydrogens on each face, which extra anions balance (two H₂O in an oxide). Restraints kept it within 21 Å, the anions apart, and each hydrogen on an anion near its face. That potential, with D3's dispersion, laid the sheet on the film and set the stack's height. Then r²SCAN+rVV10 relaxed its atoms for up to about eight steps at Γ, and r²SCAN at one other k-point lined up the sheet and the film's middle by the potentials at their atoms. The insulator's edges are medians over 6 cells of the glass alone, which PET-MAD quenched and r²SCAN relaxed. They are from PBE0 with 1/ε∞ of exact exchange, in one snapshot of PET-MAD's zero-point and 300 K vibrations. The sheet is cut from the 2H crystal, as r²SCAN+rVV10 relaxes that. Its edges are the free sheet's in HSE06, each moved as spin–orbit coupling moves r²SCAN's. The code is our DFT code, but for the crystal, the spin–orbit shifts and the glass's ε∞, which are VASP's.", "check_against_measurements": {"summary": "This method failed its check, against 20 barriers for holes by photoemission on MoS₂ and WS₂ of one or more layers. A change of insulator was 1.31 eV off (root mean square), where 0.5 was allowed and predicting no change gives 1.28. The values were 1.0 eV off, and the worst, one each of TiO₂ and ZnO, 2.5 eV. Three changes of channel on silica were 0.95 eV off, against 0.57. Six conduction edges by internal photoemission were from 0.4 eV too low to 1.4 eV too high. These figures are from before hydrogen was tethered to the anions in the melt. The channel's gap, which the barrier for electrons subtracts, is unchecked, as are the density, the permittivity and the bonds.", "properties": {}}, "caveats": ["The barriers rest on the dipoles of the film's faces, which the potential and the assumed amount of hydrogen set, and the standard errors leave that out. The potential feels no long-range field, and nothing keeps a film unpolarised. So a stack's barriers are for the film's middle, between faces whose own can differ by 2 eV. An insulator that is grown on a sheet may meet it quite differently, and its screening of the sheet's gap isn't included.", "A stack has a gap if r²SCAN gives it over 0.3 eV at its one k-point. The others are averaged in, and the mean is unsound if they are the majority.", "By our own rule, a cell is partly crystallised if its cations' strongest Bragg peak is over half a perfect crystal's. Glassy ones have 0.15 to 0.4 of it, and some lie between.", "The hybrid's gaps of these glasses can miss those of real films by about 2 eV either way. Silica's is 9.9 eV against a measured 8.9 (Afanas'ev and Stesmans, 2000).", "The quick quench leaves defects in some films, such as molecules of water, or silicon with under four anions."], "this_stack": {"electron_barrier_ev": 0.62, "hole_barrier_ev": 1.556, "r2scan_gap_at_one_k_point_ev": 2.432}, "mean_of_all_stacks": {"electron_barrier_ev": 0.797, "hole_barrier_ev": 1.379, "percent_with_a_gap": 100.0}, "partly_crystallised": false, "strongest_bragg_peak_of_the_cations": 0.283, "closest_pair_across_without_hydrogen": {"atoms": "S–O", "angstrom": 2.81}, "hydrogens_on_no_anion": 0, "quench_ps": 15.6, "structure_from_learned_potential": {"lattice_angstrom": [[10.97, 0.0, 0.0], [-5.485, 9.5, 0.0], [0.0, 0.0, 27.178]], "sites_fractional": [["W", 0.1621, 0.6758, 0.0611], ["S", 0.8277, 0.3432, 0.0026], ["S", 0.8276, 0.3421, 0.1175], ["W", 0.3287, 0.0086, 0.0605], ["S", 0.9968, 0.6773, 0.0047], ["S", 0.9941, 0.6754, 0.1185], ["W", 0.1607, 0.1755, 0.06], ["S", 0.8287, 0.8411, 0.0031], ["S", 0.8277, 0.8421, 0.1181], ["W", 0.3264, 0.5088, 0.06], ["S", 0.9944, 0.175, 0.0026], ["S", 0.9948, 0.1759, 0.1177], ["W", 0.495, 0.8424, 0.0608], ["S", 0.161, 0.5098, 0.0026], ["S", 0.16, 0.5078, 0.1176], ["W", 0.4949, 0.3422, 0.0602], ["S", 0.1617, 0.0083, 0.0032], ["S", 0.1626, 0.0108, 0.118], ["W", 0.6618, 0.6747, 0.0606], ["S", 0.328, 0.3423, 0.0025], ["S", 0.3261, 0.3432, 0.1166], ["W", 0.8278, 0.0083, 0.0603], ["S", 0.4949, 0.6754, 0.0037], ["S", 0.4937, 0.6742, 0.1179], ["W", 0.6617, 0.1747, 0.0599], ["S", 0.3286, 0.8418, 0.0033], ["S", 0.3291, 0.8427, 0.1185], ["W", 0.8276, 0.509, 0.0606], ["S", 0.4945, 0.1752, 0.0027], ["S", 0.4961, 0.1754, 0.117], ["W", 0.9951, 0.8427, 0.0611], ["S", 0.6614, 0.5085, 0.003], ["S", 0.6608, 0.508, 0.118], ["W", 0.9942, 0.342, 0.0599], ["S", 0.661, 0.0075, 0.0027], ["S", 0.6616, 0.0089, 0.118], ["Zn", 0.3182, 0.6993, 0.7636], ["O", 0.4671, 0.7491, 0.2797], ["O", 0.3785, 0.9576, 0.3449], ["Zn", 0.8365, 0.1152, 0.3781], ["O", 0.2917, 0.7319, 0.4213], ["O", 0.7938, 0.2873, 0.4693], ["O", 0.0947, 0.2176, 0.7643], ["O", 0.1818, 0.4437, 0.5926], ["O", 0.382, 0.0656, 0.6705], ["Ta", 0.9265, 0.8129, 0.7552], ["Zn", 0.5525, 0.1645, 0.3219], ["Zn", 0.9252, 0.9293, 0.46], ["O", 0.223, 0.7342, 0.2764], ["Zn", 0.5159, 0.6166, 0.7274], ["Zn", 0.1323, 0.4063, 0.7564], ["Zn", 0.5796, 0.1966, 0.6551], ["Zn", 0.9814, 0.4577, 0.4728], ["Zn", 0.9103, 0.4586, 0.3229], ["Ta", 0.6354, 0.688, 0.4207], ["O", 0.6304, 0.0432, 0.6448], ["Zn", 0.3213, 0.999, 0.7354], ["O", 0.4515, 0.5779, 0.6163], ["O", 0.9884, 0.5126, 0.6452], ["Zn", 0.4602, 0.8765, 0.3912], ["Zn", 0.1437, 0.259, 0.4361], ["Zn", 0.7592, 0.8246, 0.6635], ["O", 0.6834, 0.3104, 0.7137], ["Ta", 0.5144, 0.5955, 0.8449], ["O", 0.3794, 0.4296, 0.8725], ["O", 0.4661, 0.56, 0.4504], ["O", 0.5977, 0.8064, 0.6973], ["O", 0.751, 0.3708, 0.2774], ["O", 0.3035, 0.92, 0.5215], ["Zn", 0.9584, 0.6717, 0.6498], ["Zn", 0.5734, 0.688, 0.5235], ["O", 0.6828, 0.1436, 0.371], ["Ta", 0.624, 0.2049, 0.4311], ["Zn", 0.4178, 0.2923, 0.8411], ["O", 0.4959, 0.705, 0.7915], ["O", 0.7908, 0.4186, 0.811], ["Zn", 0.6417, 0.4565, 0.7396], ["O", 0.0749, 0.4384, 0.3096], ["O", 0.7374, 0.6663, 0.7463], ["O", 0.2486, 0.2549, 0.38], ["O", 0.4866, 0.217, 0.4869], ["Ta", 0.5854, 0.6783, 0.3045], ["Ta", 0.5823, 0.5108, 0.6199], ["Zn", 0.204, 0.8106, 0.4598], ["O", 0.076, 0.9403, 0.884], ["O", 0.5988, 0.54, 0.5469], ["O", 0.8807, 0.5937, 0.9115], ["O", 0.5413, 0.0151, 0.4489], ["O", 0.543, 0.0797, 0.2554], ["Zn", 0.8653, 0.3414, 0.6842], ["O", 0.1368, 0.4181, 0.4688], ["Zn", 0.4825, 0.9218, 0.5149], ["Zn", 0.6027, 0.9035, 0.7601], ["O", 0.8253, 0.1898, 0.23], ["O", 0.2933, 0.5366, 0.7199], ["O", 0.3505, 0.5121, 0.3242], ["O", 0.4178, 0.8892, 0.7417], ["Zn", 0.3409, 0.3925, 0.2211], ["Zn", 0.3098, 0.5994, 0.4601], ["Zn", 0.8283, 0.1351, 0.4933], ["O", 0.9322, 0.2173, 0.654], ["O", 0.8619, 0.7957, 0.3996], ["Zn", 0.5922, 0.3903, 0.2562], ["Zn", 0.4204, 0.8977, 0.2785], ["O", 0.2547, 0.255, 0.4955], ["Zn", 0.1479, 0.0102, 0.8191], ["O", 0.7045, 0.5545, 0.4472], ["Zn", 0.7395, 0.2444, 0.7732], ["Ta", 0.8702, 0.6106, 0.4041], ["O", 0.9539, 0.7017, 0.8151], ["Zn", 0.283, 0.4471, 0.6569], ["O", 0.3283, 0.7904, 0.6219], ["Ta", 0.9699, 0.5597, 0.7813], ["O", 0.9239, 0.9391, 0.7061], ["O", 0.4409, 0.2577, 0.3018], ["Zn", 0.5591, 0.414, 0.4941], ["O", 0.2654, 0.5152, 0.2208], ["O", 0.216, 0.9922, 0.4413], ["Zn", 0.9137, 0.089, 0.7897], ["O", 0.6761, 0.0243, 0.5407], ["Ta", 0.257, 0.5792, 0.2817], ["Zn", 0.9368, 0.9225, 0.3349], ["O", 0.5147, 0.4653, 0.6883], ["Zn", 0.3338, 0.6506, 0.5851], ["O", 0.7684, 0.8164, 0.2971], ["Zn", 0.1542, 0.3076, 0.3311], ["O", 0.7161, 0.8153, 0.4753], ["Zn", 0.1648, 0.8139, 0.3291], ["O", 0.9551, 0.2255, 0.5521], ["Zn", 0.2532, 0.9025, 0.5994], ["O", 0.977, 0.6599, 0.3433], ["O", 0.1481, 0.5918, 0.8], ["O", 0.8366, 0.9526, 0.6057], ["O", 0.1339, 0.9747, 0.3265], ["O", 0.9317, 0.1093, 0.439], ["O", 0.3257, 0.1496, 0.7923], ["O", 0.5815, 0.7884, 0.3762], ["O", 0.5588, 0.549, 0.2554], ["Ta", 0.7792, 0.0935, 0.6015], ["O", 0.496, 0.7203, 0.8892], ["O", 0.7833, 0.2818, 0.5983], ["O", 0.1698, 0.2414, 0.2585], ["O", 0.4882, 0.443, 0.7857], ["O", 0.7654, 0.6533, 0.6376], ["O", 0.1308, 0.9066, 0.7561], ["O", 0.6135, 0.5691, 0.3584], ["O", 0.4571, 0.3158, 0.2021], ["O", 0.9178, 0.9223, 0.8091], ["O", 0.0057, 0.5264, 0.5397], ["Ta", 0.2717, 0.0883, 0.5059], ["O", 0.4176, 0.7179, 0.5211], ["Zn", 0.9, 0.7628, 0.8755], ["O", 0.6923, 0.6276, 0.8638], ["O", 0.7383, 0.0768, 0.7873], ["Zn", 0.9863, 0.9253, 0.5785], ["Zn", 0.4654, 0.8691, 0.671], ["Zn", 0.7256, 0.4626, 0.8721], ["Zn", 0.0317, 0.1414, 0.6916], ["Zn", 0.4494, 0.377, 0.3602], ["Zn", 0.2462, 0.1378, 0.2881], ["O", 0.2339, 0.2554, 0.678], ["O", 0.5352, 0.3219, 0.6141], ["Ta", 0.9834, 0.409, 0.5892], ["Zn", 0.3299, 0.1874, 0.6374], ["Zn", 0.2923, 0.0816, 0.3804], ["O", 0.0539, 0.9734, 0.5129], ["O", 0.9598, 0.6477, 0.7232], ["Zn", 0.3144, 0.2875, 0.7466], ["O", 0.2692, 0.0972, 0.5754], ["O", 0.5544, 0.29, 0.8857], ["O", 0.9467, 0.381, 0.7494], ["O", 0.0077, 0.644, 0.4495], ["Zn", 0.1602, 0.3297, 0.5329], ["O", 0.9586, 0.1189, 0.3287], ["O", 0.0631, 0.8412, 0.6173], ["O", 0.4998, 0.2381, 0.3912], ["Zn", 0.9707, 0.179, 0.2593], ["O", 0.7969, 0.4197, 0.3874], ["H", 0.6336, 0.0953, 0.2432], ["H", 0.8424, 0.2114, 0.1954], ["H", 0.414, 0.2161, 0.1968], ["H", 0.7723, 0.3133, 0.2552], ["H", 0.565, 0.2082, 0.8847], ["H", 0.4791, 0.705, 0.9241], ["H", 0.132, 0.958, 0.9132], ["H", 0.9642, 0.5864, 0.9137]]}, "structure_after_r2scan": {"lattice_angstrom": [[10.97, 0.0, 0.0], [-5.485, 9.5, 0.0], [0.0, 0.0, 27.178]], "sites_fractional": [["W", 0.172, 0.6842, 0.0599], ["S", 0.8376, 0.3518, 0.0007], ["S", 0.8377, 0.3502, 0.1162], ["W", 0.3382, 0.0171, 0.0588], ["S", 0.0073, 0.6854, 0.0028], ["S", 0.0044, 0.684, 0.1175], ["W", 0.1709, 0.1843, 0.0582], ["S", 0.8385, 0.8499, 0.0012], ["S", 0.8377, 0.8509, 0.1169], ["W", 0.3369, 0.5174, 0.0586], ["S", 0.0038, 0.1835, 0.0006], ["S", 0.0046, 0.1843, 0.1162], ["W", 0.505, 0.851, 0.0593], ["S", 0.1711, 0.5188, 0.0008], ["S", 0.1699, 0.5156, 0.1165], ["W", 0.5045, 0.351, 0.0585], ["S", 0.1711, 0.0166, 0.0011], ["S", 0.1724, 0.0191, 0.1167], ["W", 0.6719, 0.6836, 0.0592], ["S", 0.3379, 0.3512, 0.0004], ["S", 0.3364, 0.3512, 0.1154], ["W", 0.8376, 0.0169, 0.0587], ["S", 0.5056, 0.6845, 0.0021], ["S", 0.5042, 0.6831, 0.1169], ["W", 0.6714, 0.1837, 0.0583], ["S", 0.3379, 0.8499, 0.0015], ["S", 0.339, 0.8516, 0.1173], ["W", 0.838, 0.518, 0.0591], ["S", 0.5041, 0.1836, 0.0008], ["S", 0.5056, 0.1841, 0.1158], ["W", 0.005, 0.851, 0.0595], ["S", 0.6718, 0.5177, 0.001], ["S", 0.6704, 0.5164, 0.1168], ["W", 0.0043, 0.3508, 0.0583], ["S", 0.6709, 0.0164, 0.0009], ["S", 0.672, 0.0181, 0.1167], ["Zn", 0.3117, 0.677, 0.7632], ["O", 0.4788, 0.7613, 0.2795], ["O", 0.3775, 0.958, 0.3459], ["Zn", 0.8316, 0.1251, 0.3808], ["O", 0.3119, 0.7349, 0.4176], ["O", 0.7801, 0.2792, 0.4704], ["O", 0.0692, 0.1795, 0.7749], ["O", 0.1657, 0.4219, 0.5951], ["O", 0.3623, 0.0448, 0.666], ["Ta", 0.9283, 0.8058, 0.7535], ["Zn", 0.5468, 0.1623, 0.3313], ["Zn", 0.9194, 0.9261, 0.4595], ["O", 0.2352, 0.7504, 0.2732], ["Zn", 0.5377, 0.6092, 0.731], ["Zn", 0.1241, 0.3749, 0.7661], ["Zn", 0.5666, 0.1785, 0.6523], ["Zn", 0.973, 0.4518, 0.4689], ["Zn", 0.9273, 0.4861, 0.3134], ["Ta", 0.642, 0.6858, 0.4217], ["O", 0.6119, 0.0198, 0.6443], ["Zn", 0.3192, 0.9886, 0.7354], ["O", 0.4353, 0.5571, 0.6225], ["O", 0.9728, 0.4909, 0.6436], ["Zn", 0.4818, 0.8919, 0.3906], ["Zn", 0.1369, 0.2628, 0.4405], ["Zn", 0.7557, 0.8041, 0.662], ["O", 0.6786, 0.2883, 0.7104], ["Ta", 0.5034, 0.5877, 0.846], ["O", 0.3691, 0.4111, 0.8666], ["O", 0.467, 0.5514, 0.4514], ["O", 0.5999, 0.7921, 0.6994], ["O", 0.7859, 0.4179, 0.2624], ["O", 0.3223, 0.9646, 0.5462], ["Zn", 0.9438, 0.6506, 0.6484], ["Zn", 0.5743, 0.6938, 0.5255], ["O", 0.6559, 0.1155, 0.3823], ["Ta", 0.5942, 0.1889, 0.4449], ["Zn", 0.4379, 0.2941, 0.8356], ["O", 0.4938, 0.6984, 0.7916], ["O", 0.7802, 0.4212, 0.804], ["Zn", 0.6588, 0.4447, 0.7405], ["O", 0.0844, 0.4513, 0.3058], ["O", 0.7514, 0.6497, 0.7355], ["O", 0.2578, 0.2694, 0.385], ["O", 0.4715, 0.2141, 0.4932], ["Ta", 0.5945, 0.6884, 0.3048], ["Ta", 0.5653, 0.4896, 0.6184], ["Zn", 0.1994, 0.8032, 0.4387], ["O", 0.0713, 0.9798, 0.8697], ["O", 0.5669, 0.524, 0.5469], ["O", 0.8901, 0.6253, 0.908], ["O", 0.51, 0.0003, 0.4599], ["O", 0.5644, 0.0997, 0.2637], ["Zn", 0.8649, 0.3236, 0.6857], ["O", 0.1301, 0.4253, 0.4603], ["Zn", 0.4662, 0.9135, 0.5256], ["Zn", 0.5901, 0.8923, 0.7612], ["O", 0.8366, 0.2025, 0.2328], ["O", 0.2828, 0.5042, 0.7276], ["O", 0.3576, 0.527, 0.3243], ["O", 0.4038, 0.8681, 0.7396], ["Zn", 0.359, 0.41, 0.2271], ["Zn", 0.3081, 0.5947, 0.459], ["Zn", 0.8192, 0.1266, 0.4949], ["O", 0.9165, 0.1898, 0.6574], ["O", 0.864, 0.8035, 0.3989], ["Zn", 0.6029, 0.3954, 0.2561], ["Zn", 0.4353, 0.9114, 0.2795], ["O", 0.257, 0.2553, 0.4964], ["Zn", 0.155, 0.0664, 0.8061], ["O", 0.7128, 0.5585, 0.4421], ["Zn", 0.7341, 0.237, 0.7743], ["Ta", 0.8708, 0.6092, 0.3977], ["O", 0.9567, 0.696, 0.813], ["Zn", 0.2608, 0.4371, 0.6611], ["O", 0.3116, 0.7519, 0.6272], ["Ta", 0.9757, 0.5547, 0.7797], ["O", 0.9199, 0.9252, 0.7033], ["O", 0.4562, 0.2711, 0.3052], ["Zn", 0.4706, 0.396, 0.4925], ["O", 0.2802, 0.5301, 0.2192], ["O", 0.2284, 0.9879, 0.4467], ["Zn", 0.8811, 0.061, 0.7955], ["O", 0.6687, 0.0099, 0.5425], ["Ta", 0.2673, 0.5943, 0.2794], ["Zn", 0.9415, 0.9389, 0.3372], ["O", 0.5147, 0.4436, 0.6898], ["Zn", 0.3197, 0.6229, 0.584], ["O", 0.777, 0.8271, 0.2974], ["Zn", 0.1694, 0.3306, 0.3359], ["O", 0.7119, 0.8112, 0.4771], ["Zn", 0.1742, 0.8334, 0.3248], ["O", 0.9465, 0.2077, 0.554], ["Zn", 0.2505, 0.8833, 0.617], ["O", 0.986, 0.6842, 0.3386], ["O", 0.1454, 0.5759, 0.8032], ["O", 0.8268, 0.9334, 0.6043], ["O", 0.1426, 0.9951, 0.3305], ["O", 0.9279, 0.1074, 0.4418], ["O", 0.3503, 0.1658, 0.7816], ["O", 0.5888, 0.7867, 0.3766], ["O", 0.563, 0.5547, 0.2561], ["Ta", 0.7685, 0.0735, 0.6043], ["O", 0.4561, 0.6974, 0.8887], ["O", 0.7726, 0.2608, 0.5977], ["O", 0.1829, 0.2607, 0.2634], ["O", 0.5124, 0.4585, 0.7858], ["O", 0.7519, 0.6302, 0.6328], ["O", 0.1296, 0.9218, 0.7565], ["O", 0.623, 0.5743, 0.3571], ["O", 0.4602, 0.3198, 0.2038], ["O", 0.8675, 0.8811, 0.8049], ["O", 0.9878, 0.5105, 0.5375], ["Ta", 0.2548, 0.0706, 0.5124], ["O", 0.4087, 0.7117, 0.5231], ["Zn", 0.9015, 0.7861, 0.8673], ["O", 0.6833, 0.6332, 0.8659], ["O", 0.7143, 0.064, 0.7923], ["Zn", 0.9941, 0.9277, 0.5826], ["Zn", 0.4618, 0.8356, 0.671], ["Zn", 0.7378, 0.4844, 0.8689], ["Zn", 0.0261, 0.1263, 0.6966], ["Zn", 0.4609, 0.3849, 0.3632], ["Zn", 0.26, 0.157, 0.2913], ["O", 0.2232, 0.2464, 0.6813], ["O", 0.5098, 0.2978, 0.6116], ["Ta", 0.9702, 0.3931, 0.586], ["Zn", 0.3077, 0.1703, 0.6372], ["Zn", 0.2821, 0.096, 0.3862], ["O", 0.0461, 0.9541, 0.5117], ["O", 0.9872, 0.6518, 0.7219], ["Zn", 0.3601, 0.3124, 0.7366], ["O", 0.1952, 0.1193, 0.5787], ["O", 0.5728, 0.3034, 0.8833], ["O", 0.9448, 0.3668, 0.752], ["O", 0.0098, 0.6396, 0.4433], ["Zn", 0.1473, 0.2611, 0.5541], ["O", 0.9656, 0.1391, 0.3344], ["O", 0.0573, 0.8269, 0.62], ["O", 0.4957, 0.2359, 0.3969], ["Zn", 0.9863, 0.208, 0.2653], ["O", 0.8114, 0.4282, 0.376], ["H", 0.6568, 0.1188, 0.2516], ["H", 0.8466, 0.2054, 0.1975], ["H", 0.414, 0.2197, 0.1988], ["H", 0.7944, 0.3429, 0.246], ["H", 0.5899, 0.2256, 0.884], ["H", 0.4051, 0.6647, 0.919], ["H", 0.1301, 0.0102, 0.8986], ["H", 0.9788, 0.6272, 0.9071]]}, "definitions": "The barrier for holes is the channel's valence edge less the insulator's, and that for electrons is the insulator's conduction edge less the channel's. By our own rule, the glass's valence edge passes over one filled level for every 20 anions, which in oxides usually puts it 0.2 to 0.7 eV under the highest, and with nitrogen can put it further. Its conduction edge passes over up to as many empty levels that are spread over fewer than ten atoms.", "run_times": ["r²SCAN and HSE06 on the channel in our DFT code, 2 runs (3 to 12 atoms): 22 to 28 s each on 16 vCPUs (AMD EPYC, Intel Xeon).", "melt, quench and vibrations of the glass with PET-MAD, 6 runs (115 atoms): 2,824 to 3,117 s each on 4 vCPUs (AMD EPYC).", "r²SCAN relaxation of the glass in our DFT code, 6 runs (115 atoms): 147 to 1,244 s each on 16 vCPUs (AMD EPYC, Intel Xeon).", "levels of the glass in our DFT code, once with HSE06 and twice with dielectric-dependent PBE0, 6 runs (115 atoms): 307 to 850 s each on 16 vCPUs (AMD EPYC, Intel Xeon).", "melt and quench of the film with PET-MAD, 16 runs (150 atoms): 2,291 to 3,642 s each on 4 vCPUs (AMD EPYC).", "relaxation of the sheet on the film with PET-MAD and D3, 16 runs (186 atoms): 314 to 884 s each on 4 vCPUs (AMD EPYC, Intel Xeon).", "r²SCAN+rVV10 relaxation of the stack in our DFT code, 16 runs (186 atoms): 72 to 226 s each on 16 vCPUs (AMD EPYC, Intel Xeon)."]}